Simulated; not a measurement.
{"subject": "Diffusion of one Mo adatom at an A step (with a square microfacet) of fcc Co(111)", "series": ["Adatoms at an A step (with a square microfacet) of fcc Co(111), in which the adatom changes", "Mo adatoms at an A step (with a square microfacet) of metals' close-packed faces, in which the substrate's metal changes"], "substrate": "The cell has Co₈₀ and one adatom, in 10.06 × 10.37 Å at 90°, and is 24.0 Å high. It was cut from the fcc crystal (a = 3.557 Å in RPBE), with close-packed rows along x, and its lowest 40 atoms are held. The slab is the vicinal (3 2 2) face, whose straight steps have no kinks and lie only four or five rows apart. In RPBE the slab's moments of over 0.3 μB are all parallel. The clean slab was relaxed in each semilocal method, also from one random shake, which found nothing lower by over 0.02 eV. No other reconstruction was tried, whatever the real face does.", "method": {"RPBE": "Plane-wave PAW in the DFT code, with a cutoff of 420 eV (the middle of a smooth one), 3 × 3 k-points centred on Γ, Gaussian smearing of 0.15 eV extrapolated to zero, and a dipole correction. Spin is collinear, with a free moment. Each site and saddle is converged to 0.03 eV/Å on DFT's own forces, and each saddle's DFT curvature along its path is negative or nearly zero, unless a doubt says otherwise. Forces had an SCF tolerance of 1e-6 eV an atom, which is looser than the default. Each energy had the default, and the program's search for lower electronic states. In a magnetic slab that search keeps the order of the slab's moments.", "r²SCAN+rVV10": "Converged in the same way at its own lattice constant (-1.5%), with a cutoff of 510 eV. RPBE's points didn't give its barriers, so it had a search of its own, from those paths.", "search": "The learned potential PET-OMat-S v1.0.0, corrected to this case's 53 RPBE points, proposed the structures. From 17 unlike places it found 7 sites and traced 7 paths between sites, and 6 exchanges with one surface atom, of which DFT followed the lowest if it came within about 0.6 eV of the hops. Every energy here is DFT's, but which sites a saddle joins, and the stability of each point in other directions, rest on that corrected potential.", "left_out": "The energies have no zero-point or thermal part, and no spin–orbit coupling. The cell is neutral, and the surface has no defects but those named."}, "known_errors": ["Against 5 measured barriers along steps, r²SCAN+rVV10's median error is 35% (0.27 eV), and against 10 measured Ehrlich–Schwoebel barriers it is 0.15 eV (120% of their mean size), with 0.68 eV the worst. PBEsol's are 39% and 136%, and RPBE's 30% and 98%. Always guessing the median measured value would err by 18% and 0.05 eV (44%), so both miss our marks. It was noticed afterwards that one measured descent probably counts from a trap at the step's brink. Counted so, r²SCAN+rVV10's median error falls to 0.10 eV (85%), which still misses. Real steps have kinks, at which descent can be easier. On flat faces, mostly of metals, r²SCAN+rVV10's barriers have a median error of 26% against 87 measurements, which misses our mark of 20%.", "Against 26 measured adsorption energies of metal atoms, nearly all on metals, r²SCAN+rVV10's median error is 26% (0.53 eV; always guessing the measured median gives 15%), and it binds too strongly in 21. That misses our mark of 10%.", "A harder search from other starts, begun on another potential, was made for 7 random cases of this sort (1 slower one had not ended, and may do worse). It changed none of 27 barriers by over 0.03 eV, and 1 more had a value in only one of the searches. Rearranged structures are only met by chance, and it met one over 0.1 eV below the usual search's lowest in none of those cases.", "In 4 random cases at steps, one more layer with a finer k-mesh and more vacuum changed barriers by a mean of 0.02 eV (4% of their mean size) and at most 0.05 eV, and adsorption energies by a mean of 0.01 eV (1% or less of their mean size) and at most 0.01 eV. It changed one case's Ehrlich–Schwoebel barriers by more, from +0.09 to -0.06 eV by a hop, and from -0.07 to -0.16 by exchange. Wider terraces weren't tried. "], "meanings": "An adsorption energy is from the clean slab and the free atom, and is negative where the atom binds. The terrace's hop runs along the step, between the first and second rows behind the edge's own. A barrier for descending counts from the lowest site at the brink, or from the terrace's if the brink has none. An Ehrlich–Schwoebel barrier is the descent's saddle less that of the terrace's hop. In an exchange the adatom takes the place of an atom of the edge, and pushes it out to the step's foot. Exchange on the terrace and along the foot isn't covered, though on some (100) faces it is the terrace's easier move.", "doubts": ["Some of these results are doubtful; see the notes after them."], "energies_eV": {"barrier for hopping on the terrace": {"RPBE": 0.322, "r²SCAN+rVV10": 0.197}, "barrier for hopping along the step's foot": {"RPBE": 0.243, "r²SCAN+rVV10": 0.235}, "barrier for descending by a hop": {"RPBE": 0.799, "r²SCAN+rVV10": 0.628}, "Ehrlich–Schwoebel barrier, by a hop": {"RPBE": 0.781}, "barrier for descending by exchange": {"RPBE": 0.167, "r²SCAN+rVV10": 0.211}, "Ehrlich–Schwoebel barrier, by exchange": {"RPBE": 0.15}, "energy at the step's foot, from the terrace": {"RPBE": -0.632}, "adsorption energy at the step's foot": {"RPBE": -4.196, "r²SCAN+rVV10": -3.963}, "adsorption energy in the rearranged structure": {"RPBE": -4.303}}, "rates_per_second": {"about": "At 25, 100, 250 and 400 °C, for crossing one copy of that saddle from the site that its barrier counts from, by transition-state theory with no tunnelling or recrossing. Every method takes RPBE's prefactors, which treat the adatom alone, on a held slab, as a quantum harmonic oscillator. The prefactors haven't been checked against measurements, and an error of 0.1 eV in a barrier changes a rate 49-fold at 25 °C and 5.6-fold at 400 °C.", "hopping on the terrace": {"prefactor": "3.3e12, 3.3e12, 3.3e12, 3.3e12 (from vibrations of 3.3, 3.3 and 6.4 THz at the site, and 3.4 and 6.0 THz across the saddle)", "RPBE": "1.2e7, 1.5e8, 2.6e9, 1.3e10", "r²SCAN+rVV10": "1.6e9, 7.2e9, 4.2e10, 1.1e11"}, "hopping along the step's foot": {"prefactor": "2.5e12, 2.5e12, 2.5e12, 2.5e12 (from vibrations of 2.5, 3.1 and 4.9 THz at the site, and 2.9 and 5.2 THz across the saddle)", "RPBE": "2.0e8, 1.3e9, 1.2e10, 3.8e10", "r²SCAN+rVV10": "2.7e8, 1.7e9, 1.4e10, 4.4e10"}, "descending by a hop": {"prefactor": "5.0e12, 4.9e12, 4.9e12, 4.9e12 (from vibrations of 2.8, 3.1 and 5.7 THz at the site, and 2.6 and 3.9 THz across the saddle)", "RPBE": "1.6e-1, 8.0e1, 9.8e4, 5.1e6", "r²SCAN+rVV10": "1.2e2, 1.6e4, 4.3e6, 9.6e7"}, "descending by exchange": {"prefactor": "3.3e12, 3.3e12, 3.3e12, 3.3e12 (assumed to be that for hopping on the terrace, so these rates may be tenfold off or more)", "RPBE": "5.0e9, 1.8e10, 8.1e10, 1.8e11", "r²SCAN+rVV10": "9.0e8, 4.7e9, 3.1e10, 8.7e10"}}, "sites_and_saddles_in_RPBE": {"terrace site": {"nearest_neighbours_A": "3 Co at 2.22", "distance_beyond_the_edge's_row_A": -2.84, "height_over_the_edge's_row_A": 1.66, "most_displaced_atom_of_the_slab": "Co, by 0.11 Å", "adatom's_Bader_charge_e": 0.37, "adatom's_Hirshfeld_moment_muB_along_the_top_layer's": -0.96, "change_in_the_work_function_eV": -0.63, "atoms_around_the_adatom_A": "Mo 0.00 0.00 0.00; Co 0.00 1.19 -1.87; Co 1.35 -1.06 -1.41; Co -1.35 -1.06 -1.41; Co 0.00 -3.06 -1.06; Co -2.50 1.10 -1.84; Co 2.50 1.11 -1.84; Co 0.00 -0.73 -3.54; Co -1.26 3.25 -2.30; Co 1.26 3.25 -2.30; Co -2.53 -3.15 -1.07; Co 2.53 -3.15 -1.07; Co -3.78 -1.04 -1.46; Co 3.78 -1.04 -1.46"}, "saddle on the terrace": {"energy_over_the_terrace_site_eV": 0.322, "nearest_neighbours_A": "2 Co at 2.19, 1 Co at 2.40", "distance_beyond_the_edge's_row_A": -3.35, "height_over_the_edge's_row_A": 1.68, "most_displaced_atom_of_the_slab": "Co, by 0.16 Å", "adatom's_Bader_charge_e": 0.35, "adatom's_Hirshfeld_moment_muB_along_the_top_layer's": -1.05, "change_in_the_work_function_eV": -0.62, "adatom's_rough_share_of_the_motion_along_the_path": 0.81, "atoms_around_the_adatom_A": "Mo 0.00 0.00 0.00; Co -0.98 0.70 -1.82; Co 0.42 -1.67 -1.36; Co 1.59 0.60 -1.69; Co -2.12 -1.49 -1.31; Co 0.34 2.74 -2.19; Co 2.88 -1.53 -1.35; Co -0.92 -1.24 -3.46; Co -0.90 -3.66 -1.01; Co -3.44 0.61 -1.79; Co 0.34 0.90 -3.88; Co 1.61 -1.24 -3.47; Co -2.19 2.75 -2.22; Co 1.64 -3.69 -1.01"}, "site at the brink": {"energy_over_the_terrace_site_eV": 0.304, "nearest_neighbours_A": "1 Co at 2.19, 2 Co at 2.26", "distance_beyond_the_edge's_row_A": -0.76, "height_over_the_edge's_row_A": 1.64, "most_displaced_atom_of_the_slab": "Co, by 0.13 Å", "adatom's_Bader_charge_e": 0.33, "adatom's_Hirshfeld_moment_muB_along_the_top_layer's": -1.23, "change_in_the_work_function_eV": -0.56, "atoms_around_the_adatom_A": "Mo 0.00 0.00 0.00; Co 0.00 1.14 -1.87; Co 1.32 -1.15 -1.43; Co -1.32 -1.15 -1.43; Co 2.48 0.99 -1.80; Co -2.49 0.99 -1.80; Co 0.00 -0.82 -3.51; Co 1.27 3.16 -2.27; Co -1.27 3.16 -2.27; Co 3.76 -1.08 -1.45; Co -3.77 -1.08 -1.45"}, "saddle of the descent by a hop": {"energy_over_the_terrace_site_eV": 1.103, "nearest_neighbours_A": "2 Co at 2.22", "distance_beyond_the_edge's_row_A": 0.89, "height_over_the_edge's_row_A": 1.56, "most_displaced_atom_of_the_slab": "Co, by 0.06 Å", "adatom's_Bader_charge_e": 0.35, "adatom's_Hirshfeld_moment_muB_along_the_top_layer's": -2.7, "change_in_the_work_function_eV": -0.59, "adatom's_rough_share_of_the_motion_along_the_path": 0.85, "atoms_around_the_adatom_A": "Mo 0.00 0.00 0.00; Co 1.30 0.59 -1.70; Co -1.30 0.59 -1.70; Co 0.00 2.64 -2.05; Co 1.27 -1.31 -3.26; Co -1.27 -1.31 -3.26; Co 0.00 0.82 -3.79; Co 3.73 0.52 -1.71; Co -3.73 0.53 -1.71"}, "saddle of the descent by exchange": {"energy_over_the_terrace_site_eV": 0.471, "nearest_neighbours_A": "1 Co at 2.21, 1 Co at 2.29, 1 Co at 2.36, 1 Co at 2.57", "distance_beyond_the_edge's_row_A": -0.6, "height_over_the_edge's_row_A": 1.11, "most_displaced_atom_of_the_slab": "Co, by 1.24 Å, with its neighbours 1 Co at 2.20, 1 Mo at 2.21, 1 Co at 2.37 Å", "adatom's_Bader_charge_e": 0.37, "adatom's_Hirshfeld_moment_muB_along_the_top_layer's": -1.1, "change_in_the_work_function_eV": -0.39, "adatom's_rough_share_of_the_motion_along_the_path": 0.31, "atoms_around_the_adatom_A": "Mo 0.00 0.00 0.00; Co -0.64 -1.92 -0.89; Co 1.15 1.41 -1.40; Co -1.39 1.36 -1.34; Co 2.27 -0.79 -0.92; Co -2.68 -0.72 -0.91; Co 1.10 -0.56 -2.95; Co -1.35 -0.56 -2.94; Co -0.13 1.59 -3.47; Co -0.12 3.45 -1.78; Co -0.01 -2.79 -2.80; Co 3.63 1.27 -1.36"}, "site at the step's foot": {"energy_over_the_terrace_site_eV": -0.632, "nearest_neighbours_A": "2 Co at 2.36, 2 Co at 2.43, 1 Co at 2.50", "distance_beyond_the_edge's_row_A": 2.1, "height_over_the_edge's_row_A": -0.03, "most_displaced_atom_of_the_slab": "Co, by 0.06 Å", "adatom's_Bader_charge_e": 0.4, "adatom's_Hirshfeld_moment_muB_along_the_top_layer's": -1.25, "change_in_the_work_function_eV": -0.26, "atoms_around_the_adatom_A": "Mo 0.00 0.00 0.00; Co 1.29 0.17 -1.97; Co -1.32 0.16 -1.96; Co 1.25 2.05 -0.37; Co -1.27 2.04 -0.37; Co -0.01 -1.96 -1.56; Co -0.01 2.32 -2.43; Co 2.50 -1.96 -1.59; Co -2.53 -1.96 -1.59; Co -0.01 0.48 -4.14"}, "saddle along the step's foot": {"energy_over_the_terrace_site_eV": -0.389, "nearest_neighbours_A": "1 Co at 2.23, 1 Co at 2.33, 1 Co at 2.45, 1 Co at 2.59", "distance_beyond_the_edge's_row_A": 2.5, "height_over_the_edge's_row_A": -0.23, "most_displaced_atom_of_the_slab": "Co, by 0.27 Å", "adatom's_Bader_charge_e": 0.39, "adatom's_Hirshfeld_moment_muB_along_the_top_layer's": -1.18, "change_in_the_work_function_eV": -0.25, "adatom's_rough_share_of_the_motion_along_the_path": 0.93, "atoms_around_the_adatom_A": "Mo 0.00 0.00 0.00; Co -0.38 0.71 -2.08; Co 0.95 -1.55 -1.47; Co -0.38 2.40 -0.28; Co -1.59 -1.48 -1.39; Co 2.13 0.59 -1.75; Co 2.09 2.45 -0.21; Co -2.87 0.61 -1.79; Co 0.91 2.77 -2.32; Co -0.36 -3.64 -1.05; Co -2.86 2.51 -0.23; Co -0.37 -1.24 -3.59; Co -1.66 2.77 -2.33; Co 3.42 -1.53 -1.49"}, "rearranged structure": {"energy_over_the_terrace_site_eV": -0.739, "nearest_neighbours_A": "1 Co at 2.47, 3 Co at 2.50, 1 Co at 2.54, 1 Co at 2.56, 1 Co at 2.58, 1 Co at 2.59", "distance_beyond_the_edge's_row_A": 0.11, "height_over_the_edge's_row_A": 0.06, "most_displaced_atom_of_the_slab": "Co, by 2.58 Å, with its neighbours 1 Co at 2.32, 1 Co at 2.42, 1 Co at 2.43, 1 Co at 2.46, 1 Mo at 2.50 Å", "adatom's_Bader_charge_e": 0.43, "adatom's_Hirshfeld_moment_muB_along_the_top_layer's": -1.07, "change_in_the_work_function_eV": -0.08, "atoms_around_the_adatom_A": "Mo 0.00 0.00 0.00; Co 0.02 -1.82 -1.66; Co -1.25 0.34 -2.14; Co 1.28 0.35 -2.12; Co 1.40 -2.05 0.31; Co -2.53 0.12 -0.06; Co 1.28 2.17 -0.45; Co 2.58 0.05 -0.05; Co -1.26 2.21 -0.46; Co -2.47 -1.79 -1.62; Co 0.02 2.47 -2.52; Co 2.59 -1.79 -1.67"}}, "clean_surface": {"work_function_eV": {"RPBE": 4.56, "r²SCAN+rVV10": 4.88}, "largest_Hirshfeld_moment_of_an_atom_muB": {"RPBE": 1.95, "r²SCAN+rVV10": 1.96}}, "free_atom": {"moment_muB": {"RPBE": 6.0, "r²SCAN+rVV10": 6.0}}, "notes_on_the_results": {"doubts": ["The search met a structure in which the atom has gone beneath the surface, or displaced or reacted with its atoms, and which is 0.11 eV lower in RPBE and 0.22 eV lower in r²SCAN+rVV10. So any barriers are those of a metastable adatom. In RPBE that structure is the exchange's end.", "At the saddle on the terrace the curvature along the estimated path is +0.31 eV/Å² in r²SCAN+rVV10, so it may be a shallow dip beside a slightly higher saddle."]}, "run_times": ["r²SCAN+rVV10 relaxation of a bulk metal in the DFT code (1 atoms): 13 s on 8 vCPUs (AMD EPYC).", "r²SCAN+rVV10 relaxation of a clean slab (80 atoms): 780 s on 16 vCPUs (AMD EPYC).", "RPBE relaxation of a bulk metal in the DFT code (1 atoms): 6 s on 8 vCPUs (AMD EPYC).", "RPBE relaxation of a clean slab, 2 runs (80 atoms): 115 to 316 s each on 16 vCPUs (AMD EPYC, AMD EPYC 9755).", "search for sites and paths on the learned potential PET-OMat-S v1.0.0 (81 atoms): 341 s on 8 vCPUs (Intel Xeon).", "RPBE single points that steer the search in the DFT code, 8 runs (81 atoms): 267 to 748 s each on 16 vCPUs (AMD EPYC, AMD EPYC 9755, Intel Xeon, Intel Xeon 6975P-C, Intel Xeon Platinum 8488C).", "search for sites and paths on the learned potential PET-OMat-S v1.0.0, corrected to the DFT points so far, 9 runs (81 atoms): 161 to 489 s each on 8 vCPUs (AMD EPYC, Intel Xeon).", "RPBE points that settle a minimum, and its search for lower states, in the DFT code, 6 runs (81 atoms): 401 to 1,279 s each on 16 vCPUs (AMD EPYC, Intel Xeon, Intel Xeon 6975P-C).", "RPBE points that settle a saddle, and its search for lower states, in the DFT code, 4 runs (81 atoms): 731 to 2,424 s each on 16 vCPUs (AMD EPYC, Intel Xeon, Intel Xeon Platinum 8488C).", "RPBE single point of a clean slab, with the search for lower states, in the DFT code (80 atoms): 1,162 s on 16 vCPUs (Intel Xeon).", "RPBE states of a free atom in the DFT code (1 atoms): 9 s on 8 vCPUs (AMD EPYC).", "RPBE single points for the adatom's vibrations in the DFT code, 6 runs (81 atoms): 658 to 1,149 s each on 16 vCPUs (AMD EPYC 9755, Intel Xeon, Intel Xeon 6975P-C).", "r²SCAN+rVV10 single point of a clean slab, with the search for lower states, in the DFT code (80 atoms): 1,119 s on 16 vCPUs (AMD EPYC).", "r²SCAN+rVV10 states of a free atom in the DFT code (1 atoms): 32 s on 8 vCPUs (AMD EPYC).", "r²SCAN+rVV10 points that settle a minimum, and its search for lower states, in the DFT code, 3 runs (81 atoms): 1,785 to 2,243 s each on 16 vCPUs (Intel Xeon, Intel Xeon 6975P-C).", "r²SCAN+rVV10 points that settle a saddle, and its search for lower states, in the DFT code, 2 runs (81 atoms): 4,077 to 15,027 s each on 16 vCPUs (Intel Xeon, Intel Xeon 6975P-C).", "r²SCAN+rVV10 points that settle a saddle, and its search for lower states, in the DFT code, 4 runs (81 atoms): 127 to 272 s each on one H100.", "r²SCAN+rVV10 single points that steer the search in the DFT code, 3 runs (81 atoms): 35 to 88 s each on one H100.", "r²SCAN+rVV10 points that settle a minimum, and its search for lower states, in the DFT code (81 atoms): 75 s on one H100."]}